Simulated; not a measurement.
{"series": "A radical breaks one of a surface atom's bonds (the etchant: X; the surface: Si(100)-(2×1), with one X on each dimer atom; the site: 1; the bond: to *Ge (a back bond); the atom's end groups: X₃; the atom's bonds to the solid: 1; the atom that the radical attacks: the reacting one; the earlier steps: 2 × X₂; the atom's replaced neighbours: 3 Ge)", "what_changes": "the halogen X", "about": "These values are gathered from the members' own records, and the series may have further members that aren't given here. A pair of members is compared in the methods that have both. The methods disagree on it if two put it in opposite orders, each by more than any stated margin, and it's otherwise too close to tell if one is within that margin. Signs are counted likewise. A percentage is null where the mean size is within the margin. Agreement between methods doesn't show that they're right.", "quantities": [{"quantity": "the largest rise on the whole way from the reactants to the products, any desorption included, in eV", "methods_and_checks": [{"for": ["F"], "about": "Plane-wave PAW DFT on slabs in the DFT code, with no zero-point terms. A learned potential proposed the structures, r²SCAN+rVV10 converged them, and any other method is a single point on those. For five abstractions of H from silanes and germane by H or Br atoms in the gas, whose measured activation energies are 0.03 to 0.22 eV, r²SCAN+rVV10 and HSE06-D3(BJ) gave no barrier, and CCSD(T) on r²SCAN+rVV10's paths was 67% too low, so all missed our mark. The highest step of one atom's removal didn't predict the measured activation energies of eight whole etches of Si and SiO₂, and missed our mark. Three of those, all by halogens or their atoms, had a stage for which no path to a stable product was found, and the other five were off by 0.8 eV on average (about 80%). RPBE has no dispersion term, so can put a state that dispersion binds, as it does a large adsorbed molecule, far too high. The methods' agreement is therefore also counted without it."}, {"for": ["Cl"], "about": "Plane-wave PAW DFT on slabs in the DFT code, with no zero-point terms. A learned potential proposed the structures, r²SCAN+rVV10 converged them, and any other method is a single point on those. For five abstractions of H from silanes and germane by H or Br atoms in the gas, whose measured activation energies are 0.03 to 0.22 eV, r²SCAN+rVV10 and HSE06-D3(BJ) gave no barrier, and CCSD(T) on r²SCAN+rVV10's paths was 67% too low, so all missed our mark. The highest step of one atom's removal didn't predict the measured activation energies of eight whole etches of Si and SiO₂, and missed our mark. Three of those, all by halogens or their atoms, had a stage for which no path to a stable product was found, and the other five were off by 0.8 eV on average (about 80%). RPBE has no dispersion term, so can put a state that dispersion binds, as it does a large adsorbed molecule, far too high. The methods' agreement is therefore also counted without it. A value “on a cluster” is a hybrid's on the slab, corrected to the named method on a cluster that is cut from it, and so isn't independent of that hybrid's."}], "members": [{"member": "F", "note": "No saddle was found. Its own record lists a doubt. Earlier steps left its group in a pit, and the value includes the relief of any strain there.", "r²SCAN+rVV10": 0.53, "HSE06-D3(BJ)": 0.44, "rev-vdW-DF2": 0.37, "RPBE": 0.0}, {"member": "Cl", "note": "Its own record lists a doubt. Earlier steps left its group in a pit, and the value includes the relief of any strain there. Its layer is crowded, and the value includes that strain or its relief.", "r²SCAN+rVV10": 0.46, "HSE06-D3(BJ)": 0.66, "rev-vdW-DF2": 0.37, "RPBE": 0.44, "ωB97M-V on a cluster": 0.79}], "agreement": {"margin": 0.03, "all methods but RPBE and ωB97M-V on a cluster": {"on_each_member's_sign": {"agree": 2, "disagree": 0}, "on_each_pair's_order": {"agree": 0, "disagree": 1}}, "all methods": {"on_each_member's_sign": {"agree": 1, "disagree": 0, "too_close_to_tell": 1}, "on_each_pair's_order": {"agree": 0, "disagree": 1}}, "HSE06-D3(BJ) against r²SCAN+rVV10": {"on_each_member's_sign": {"agree": 2, "disagree": 0}, "on_each_pair's_order": {"agree": 0, "disagree": 1}, "mean_difference": 0.055, "mean_absolute_difference_as_percent_of_the_mean_size": 29.3, "mean_absolute_difference_in_changes_between_members_as_percent_of_their_mean_size": 414.3}, "rev-vdW-DF2 against r²SCAN+rVV10": {"on_each_member's_sign": {"agree": 2, "disagree": 0}, "on_each_pair's_order": {"agree": 0, "disagree": 0, "too_close_to_tell": 1}, "mean_difference": -0.125, "mean_absolute_difference_as_percent_of_the_mean_size": 25.3, "mean_absolute_difference_in_changes_between_members_as_percent_of_their_mean_size": 100.0}, "RPBE against r²SCAN+rVV10": {"on_each_member's_sign": {"agree": 1, "disagree": 0, "too_close_to_tell": 1}, "on_each_pair's_order": {"agree": 0, "disagree": 1}, "mean_difference": -0.275, "mean_absolute_difference_as_percent_of_the_mean_size": 55.6, "mean_absolute_difference_in_changes_between_members_as_percent_of_their_mean_size": 728.6}}}, {"quantity": "the reaction energy, in eV", "methods_and_checks": [{"for": ["F"], "about": "Plane-wave PAW DFT on slabs in the DFT code, with no zero-point terms. A learned potential proposed the structures, r²SCAN+rVV10 converged them, and any other method is a single point on those. For five abstractions of H from silanes and germane by H or Br atoms in the gas, whose measured activation energies are 0.03 to 0.22 eV, r²SCAN+rVV10 and HSE06-D3(BJ) gave no barrier, and CCSD(T) on r²SCAN+rVV10's paths was 67% too low, so all missed our mark. The highest step of one atom's removal didn't predict the measured activation energies of eight whole etches of Si and SiO₂, and missed our mark. Three of those, all by halogens or their atoms, had a stage for which no path to a stable product was found, and the other five were off by 0.8 eV on average (about 80%). RPBE has no dispersion term, so can put a state that dispersion binds, as it does a large adsorbed molecule, far too high. The methods' agreement is therefore also counted without it."}, {"for": ["Cl"], "about": "Plane-wave PAW DFT on slabs in the DFT code, with no zero-point terms. A learned potential proposed the structures, r²SCAN+rVV10 converged them, and any other method is a single point on those. For five abstractions of H from silanes and germane by H or Br atoms in the gas, whose measured activation energies are 0.03 to 0.22 eV, r²SCAN+rVV10 and HSE06-D3(BJ) gave no barrier, and CCSD(T) on r²SCAN+rVV10's paths was 67% too low, so all missed our mark. The highest step of one atom's removal didn't predict the measured activation energies of eight whole etches of Si and SiO₂, and missed our mark. Three of those, all by halogens or their atoms, had a stage for which no path to a stable product was found, and the other five were off by 0.8 eV on average (about 80%). RPBE has no dispersion term, so can put a state that dispersion binds, as it does a large adsorbed molecule, far too high. The methods' agreement is therefore also counted without it. A value “on a cluster” is a hybrid's on the slab, corrected to the named method on a cluster that is cut from it, and so isn't independent of that hybrid's."}], "members": [{"member": "F", "note": "Its own record lists a doubt. Earlier steps left its group in a pit, and the value includes the relief of any strain there.", "r²SCAN+rVV10": -4.32, "HSE06-D3(BJ)": -4.24, "rev-vdW-DF2": -4.6, "RPBE": -5.19}, {"member": "Cl", "note": "Its own record lists a doubt. Earlier steps left its group in a pit, and the value includes the relief of any strain there. Its layer is crowded, and the value includes that strain or its relief.", "r²SCAN+rVV10": -4.4, "HSE06-D3(BJ)": -4.11, "rev-vdW-DF2": -4.19, "RPBE": -5.86, "ωB97M-V on a cluster": -4.23}], "agreement": {"margin": 0.03, "all methods but RPBE and ωB97M-V on a cluster": {"on_each_member's_sign": {"agree": 2, "disagree": 0}, "on_each_pair's_order": {"agree": 0, "disagree": 1}}, "all methods": {"on_each_member's_sign": {"agree": 2, "disagree": 0}, "on_each_pair's_order": {"agree": 0, "disagree": 1}}, "HSE06-D3(BJ) against r²SCAN+rVV10": {"on_each_member's_sign": {"agree": 2, "disagree": 0}, "on_each_pair's_order": {"agree": 0, "disagree": 1}, "mean_difference": 0.185, "mean_absolute_difference_as_percent_of_the_mean_size": 4.2, "mean_absolute_difference_in_changes_between_members_as_percent_of_their_mean_size": 262.5}, "rev-vdW-DF2 against r²SCAN+rVV10": {"on_each_member's_sign": {"agree": 2, "disagree": 0}, "on_each_pair's_order": {"agree": 0, "disagree": 1}, "mean_difference": -0.035, "mean_absolute_difference_as_percent_of_the_mean_size": 5.6, "mean_absolute_difference_in_changes_between_members_as_percent_of_their_mean_size": 612.5}, "RPBE against r²SCAN+rVV10": {"on_each_member's_sign": {"agree": 2, "disagree": 0}, "on_each_pair's_order": {"agree": 1, "disagree": 0}, "mean_difference": -1.17, "mean_absolute_difference_as_percent_of_the_mean_size": 26.7, "mean_absolute_difference_in_changes_between_members_as_percent_of_their_mean_size": 737.5}}}]}